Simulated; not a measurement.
{"formula": "NiSn2Te2F2", "space_group": "P-4m2", "property": "plasma frequency and Fermi velocity", "method": {"name": "r²SCAN", "program": "The DFT code and BoltzTraP2 26.3.1", "known_error": "In our tests on 28 metals, its plasma frequencies missed the measured ones by 13% in the median and were mostly too high, most of all in the magnets Fe and FeSn, at 1.7 and 2.6 times the measured."}, "notes": ["BoltzTraP2 interpolated the bands from 324 irreducible k-points. The sums over the Fermi surface are at 300 K, without spin–orbit coupling. The plasma frequency is Drude's, unscreened. All electrons are taken to have one mean free path λ, which isn't calculated. Correlations that make electrons heavier are left out."], "values": {"plasma_frequency_eV": 3.56, "rms_fermi_velocity_1e5_m_per_s": 4.73, "resistivity_times_mean_free_path_1e-16_ohm_m2": 19.5, "lowest_plasma_frequency_eV": 0.45, "highest_plasma_frequency_eV": 4.35, "resistivity_times_mean_free_path_along_best_axis_1e-16_ohm_m2": 13.1, "resistivity_times_mean_free_path_along_worst_axis_1e-16_ohm_m2": 763}, "structure": {"cell": {"a": 4.012, "c": 9.201}, "sites": [["Ni", "1a", 0, 0, 0], ["Sn", "2g", 0, 0.5, 0.3365], ["Te", "2g", 0, 0.5, 0.8416], ["F", "1c", 0.5, 0.5, 0.5], ["F", "1d", 0, 0, 0.5]], "relaxed_in": "r²SCAN", "starting_structure": "a calculated one from the Open Quantum Materials Database"}, "ground_state": {"method": "r²SCAN", "program": "dft", "energy_above_hull_meV_per_atom": 209, "magnetic_order": "none"}, "notes_on_the_results": {"notes": ["The plasma frequency is 4.35 eV in the ab plane and 0.45 along c, with a root mean square of 3.56. On their own k-mesh, these sums have 0.46 states per eV and atom at the Fermi level.", "The resistivity times λ is 13.1 × 10⁻¹⁶ Ω m² in the ab plane and 763 along c, with a harmonic mean of 19.5."]}, "run_times": {"this_property": ["r²SCAN single point with band energies, 2 runs (7 atoms, 294 k-points): 18 s (bands at 60 k-points) and 20 s (bands at 135 k-points) on 4 vCPUs (AMD EPYC).", "r²SCAN single point with band energies, 3 runs (7 atoms, 294 k-points): from 11 s (bands at 324 k-points) to 19 s (bands at 320 k-points) on 16 vCPUs (AMD EPYC), summing to 45 s.", "BoltzTraP2, band interpolation and Boltzmann transport, 3 runs (7 atoms, 4 bands): from 3 s (60 irreducible k-points) to 4 s (324 irreducible k-points) on 4 vCPUs (AMD EPYC), summing to 10 s.", "Together these used 15 vCPU-minutes."]}}